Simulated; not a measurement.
{"material": "Fe(110) on HfO₂(111) (baddeleyite structure)", "family": "metal films on oxides and halides", "design": {"metal": "Fe(110)", "substrate": "HfO2(111)"}, "interface": "Fe(110) on HfO₂(111) (baddeleyite structure)", "metal_structure": "bcc", "model": "A clean film on a clean face, at 0 K. It is strained to a common cell with at least six of its atoms to a layer, and never to a smaller one or a multiple of that, even where the two lattices match, so it usually meets the face at many different sites. The work of adhesion is the work to part them, or twice the metal's surface energy if that is less. The contact angle follows from it by the Young–Dupré equation.", "method": "r²SCAN+rVV10 with PAW at 450 eV, in the DFT code. The learned potential PET-MAD searched for the face's reconstruction and the film's placing, and DFT relaxed the lowest that it found, with the ceramic's lower half held and the film's outer layers rigid. There is no dipole correction. Each material's crystal and surface energy, and an insulator's band edges, were calculated once beforehand, and aren't among this design's timed runs.", "check_against_measurements": {"summary": "The work of adhesion was compared with published wetting, mostly read at second hand (Harding 1970, Ogino 1973, Li 1992, Gladkikh 2015, and others). Nearly all is of liquid drops, whose works were divided by 0.78, the median ratio of the liquids' measured tensions to the calculated surface energies. On 46 pairs, changes were 0.73 J/m² off, against 0.84 for predicting none, but changes of substrate alone were no better than predicting none, and Fe, Co and Ni on silica came out about 1 J/m² too low. So the least change is supported only for a change of metal. A single contact angle, fitted to all pairs, does better, at 0.60. Pairs that reacted in the laboratory were left out, though some are allowed here, such as Ti on MgO. The angle was not scored, and the height and the barrier are unchecked. Three pairs that were found later, on Y₂O₃ and BaTiO₃, were missed by 0.4 to 0.6 J/m², and leave those figures nearly as they are. Only 16 of the listed crystals were compared, so the rest are unchecked, as are films of Sb, Bi and compounds.", "properties": {"work of adhesion": {"bar": "missed, with an error in a change of 0.73 J/m² where at most 0.45 was allowed, and 73% of signs right where 80% were needed", "least_change_taken_as_resolved": "0.8 J/m²"}}, "failed": {"a work of adhesion's change between two substrates": "an error in a change of 0.68 J/m², against a bar of 0.45 and 0.60 for predicting no change"}}, "warnings": ["PET-MAD has no spin and distorts iron films, so this placing is little better than random. A defect left in the film can lower the work by about 0.25 J/m².", "The pair was screened for reactions by a potential with no spin, which can miss this metal's."], "work_of_adhesion_J_per_m2": 1.7, "work_to_part_J_per_m2": 1.7, "work_to_part_before_sides_relax_J_per_m2": 2.22, "work_to_part_by_PET_MAD_J_per_m2": 1.57, "given_back_as_sides_relax_J_per_m2": {"film": 0.1, "ceramic": 0.42}, "contact_angle_degrees": 114, "metal_surface_energy_J_per_m2": 2.84, "ceramic_surface_energy_mean_of_both_faces_J_per_m2": 1.7, "first_layer_above_highest_ceramic_atom_angstrom": 1.38, "first_layer_to_nearest_ceramic_atom": {"Fe–O": {"least_angstrom": 2.01, "mean_angstrom": 2.31, "film_atoms": 17, "film_atoms_near_the_least": 12, "near_means_within_angstrom": 0.35}, "Fe–Hf": {"least_angstrom": 2.79, "mean_angstrom": 3.03, "film_atoms": 17, "film_atoms_near_the_least": 12, "near_means_within_angstrom": 0.35}}, "in_the_top_angstrom_of_a_cell_of_the_bare_face": "4 O and 1 Hf", "area_angstrom2": 97.4, "film_principal_strains": [0.0321, -0.0366], "angle_as_laid_between_film_shortest_in_plane_bond_and_face_shortest_repeat_degrees": 27.7, "k_mesh": [4, 2, 1], "electron_barrier_with_HSE06_edges_eV": 1.61, "ceramic_HSE06_gap_on_its_mesh_eV": 5.71, "barrier_range_over_the_middle_atoms_eV": 1.01, "barrier_definition": "The bulk's HSE06 conduction edge, lined up on the electrostatic potential at the slab's middle atoms, less the slab's r²SCAN+rVV10 Fermi level. The range is the span of those atoms' line-ups. That span is between single sites of a thin, relaxed slab, and isn't the mean's error. In 173 test designs the innermost atoms alone moved the mean by at most about 0.25 eV.", "bulk_HSE06_and_r2SCAN_edges_seconds_on_16_CPUs": 60, "crystals": ["HfO₂ is indexed in P21/c, with a = 5.092 Å, b = 5.184 Å, c = 5.259 Å, β = 99.3°, as DFT relaxed it."], "structure_relaxed_by_PET_MAD": {"cell_angstrom": [[-3.101, 6.702, 0.0], [-11.432, -6.702, 0.0], [0.0, 0.0, 25.998]], "elements": ["O", "O", "O", "O", "O", "O", "O", "O", "Hf", "Hf", "Hf", "Hf", "Hf", "Hf", "Hf", "Hf", "O", "O", "O", "O", "O", "O", "O", "O", "O", "O", "O", "O", "O", "O", "O", "O", "Hf", "Hf", "Hf", "Hf", "Hf", "Hf", "Hf", "Hf", "O", "O", "O", "O", "O", "O", "O", "O", "O", "O", "O", "O", "O", "O", "O", "O", "Hf", "Hf", "Hf", "Hf", "Hf", "Hf", "Hf", "Hf", "O", "O", "O", "O", "O", "O", "O", "O", "Fe", "Fe", "Fe", "Fe", "Fe", "Fe", "Fe", "Fe", "Fe", "Fe", "Fe", "Fe", "Fe", "Fe", "Fe", "Fe", "Fe", "Fe", "Fe", "Fe", "Fe", "Fe", "Fe", "Fe", "Fe", "Fe", "Fe", "Fe", "Fe", "Fe", "Fe", "Fe", "Fe", "Fe", "Fe", "Fe", "Fe", "Fe", "Fe", "Fe", "Fe", "Fe", "Fe", "Fe", "Fe", "Fe", "Fe", "Fe", "Fe", "Fe", "Fe", "Fe", "Fe", "Fe", "Fe", "Fe", "Fe", "Fe", "Fe", "Fe", "Fe", "Fe", "Fe", "Fe", "Fe", "Fe", "Fe", "Fe"], "positions_angstrom": [[-3.96, 3.54, 5.5], [-8.126, -3.162, 5.5], [-8.328, 2.864, 5.762], [-12.493, -3.838, 5.762], [-3.152, -1.296, 5.832], [-10.419, -1.296, 5.832], [-6.62, -0.48, 6.024], [-13.886, -0.48, 6.024], [-4.305, 5.24, 6.432], [-8.47, -1.462, 6.432], [-4.905, -1.871, 6.506], [-12.171, -1.871, 6.506], [-2.942, 2.302, 6.684], [-10.209, 2.302, 6.684], [-6.9, 1.568, 6.77], [-11.066, -5.134, 6.77], [-1.537, 0.674, 7.08], [-8.804, 0.674, 7.08], [-4.849, 1.566, 7.152], [-9.015, -5.136, 7.152], [-2.656, 4.088, 7.614], [-6.821, -2.614, 7.614], [-6.973, 3.426, 7.744], [-11.138, -3.276, 7.744], [-4.659, -0.916, 8.302], [-11.925, -0.916, 8.302], [-4.828, 5.121, 8.471], [-8.993, -1.581, 8.471], [-6.836, 0.906, 8.705], [-11.001, -5.796, 8.705], [-2.926, 1.838, 8.887], [-10.193, 1.838, 8.887], [-4.829, 0.87, 9.251], [-12.096, 0.87, 9.251], [-1.436, 0.379, 9.336], [-8.703, 0.379, 9.336], [-6.686, 4.411, 9.484], [-10.852, -2.291, 9.484], [-3.254, 3.933, 9.604], [-7.425, -2.782, 9.584], [-5.12, 2.958, 9.954], [-9.328, -3.744, 9.947], [-5.467, -2.766, 10.152], [-12.694, -2.805, 10.19], [-3.288, -0.356, 10.372], [-10.54, -0.327, 10.335], [-3.436, 5.714, 10.541], [-7.722, -1.033, 10.605], [-1.136, 1.328, 11.211], [-8.297, 1.382, 11.102], [-5.388, 0.752, 11.357], [-12.683, 0.748, 11.29], [-3.226, 3.176, 11.678], [-7.402, -3.569, 11.616], [-6.629, 4.027, 11.695], [-10.73, -2.538, 11.773], [-8.53, 3.138, 12.146], [-12.669, -3.549, 12.167], [-5.105, 2.667, 12.164], [-9.287, -4.025, 12.094], [-0.092, -0.074, 12.408], [-7.272, -0.026, 12.319], [-3.825, -0.629, 12.401], [-11.18, -0.496, 12.32], [-5.735, -1.494, 12.645], [-12.985, -1.406, 12.78], [-1.855, -1.003, 12.824], [-9.202, -0.31, 13.102], [-6.952, 1.939, 13.196], [-11.027, -4.78, 13.128], [-3.927, 1.138, 13.494], [-11.398, 1.32, 13.389], [-20.398, -4.349, 15.079], [-22.611, -3.22, 14.929], [-18.289, -3.288, 14.722], [-20.491, -1.862, 14.599], [-22.832, -0.914, 14.719], [-16.215, -1.729, 14.626], [-18.85, -0.025, 15.135], [-21.268, 1.074, 14.963], [-14.845, 0.145, 15.167], [-16.985, 1.436, 14.847], [-16.034, -4.211, 14.857], [-21.755, -6.32, 14.674], [-12.797, 1.505, 14.696], [-14.927, 2.63, 14.756], [-14.071, -2.879, 14.801], [-13.418, 4.508, 15.019], [-12.577, -1.059, 14.788], [-20.361, -6.208, 16.589], [-22.613, -5.006, 16.544], [-18.761, -4.309, 16.717], [-21.052, -3.043, 16.652], [-23.246, -1.994, 16.696], [-16.861, -2.866, 16.578], [-19.05, -1.82, 16.547], [-21.257, -0.642, 16.564], [-14.885, -1.55, 16.631], [-16.986, -0.305, 16.549], [-19.675, 1.268, 16.714], [-10.993, -0.74, 16.618], [-13.157, 0.327, 16.671], [-15.504, 1.619, 16.697], [-17.688, 2.68, 16.66], [-13.44, 2.823, 16.615], [-15.658, 4.092, 16.566], [-20.034, -4.583, 18.48], [-22.292, -3.4, 18.48], [-18.2, -3.006, 18.48], [-20.456, -1.824, 18.48], [-22.714, -0.641, 18.48], [-16.364, -1.429, 18.48], [-18.622, -0.247, 18.48], [-20.879, 0.936, 18.48], [-14.53, 0.148, 18.48], [-16.786, 1.33, 18.48], [-15.942, -4.189, 18.48], [-21.87, -6.16, 18.48], [-12.694, 1.724, 18.48], [-14.952, 2.907, 18.48], [-14.107, -2.612, 18.48], [-13.117, 4.484, 18.48], [-12.272, -1.035, 18.48], [-19.824, -5.963, 20.498], [-22.08, -4.78, 20.498], [-17.988, -4.386, 20.498], [-20.246, -3.203, 20.498], [-22.503, -2.021, 20.498], [-16.154, -2.809, 20.498], [-18.41, -1.626, 20.498], [-20.668, -0.444, 20.498], [-14.318, -1.232, 20.498], [-16.576, -0.05, 20.498], [-18.833, 1.133, 20.498], [-10.226, -0.838, 20.498], [-12.484, 0.345, 20.498], [-14.74, 1.527, 20.498], [-16.998, 2.71, 20.498], [-12.906, 3.104, 20.498], [-15.163, 4.287, 20.498]]}, "structure_relaxed_by_DFT": {"cell_angstrom": [[-3.101, 6.702, 0.0], [-11.432, -6.702, 0.0], [0.0, 0.0, 25.998]], "elements": ["O", "O", "O", "O", "O", "O", "O", "O", "Hf", "Hf", "Hf", "Hf", "Hf", "Hf", "Hf", "Hf", "O", "O", "O", "O", "O", "O", "O", "O", "O", "O", "O", "O", "O", "O", "O", "O", "Hf", "Hf", "Hf", "Hf", "Hf", "Hf", "Hf", "Hf", "O", "O", "O", "O", "O", "O", "O", "O", "O", "O", "O", "O", "O", "O", "O", "O", "Hf", "Hf", "Hf", "Hf", "Hf", "Hf", "Hf", "Hf", "O", "O", "O", "O", "O", "O", "O", "O", "Fe", "Fe", "Fe", "Fe", "Fe", "Fe", "Fe", "Fe", "Fe", "Fe", "Fe", "Fe", "Fe", "Fe", "Fe", "Fe", "Fe", "Fe", "Fe", "Fe", "Fe", "Fe", "Fe", "Fe", "Fe", "Fe", "Fe", "Fe", "Fe", "Fe", "Fe", "Fe", "Fe", "Fe", "Fe", "Fe", "Fe", "Fe", "Fe", "Fe", "Fe", "Fe", "Fe", "Fe", "Fe", "Fe", "Fe", "Fe", "Fe", "Fe", "Fe", "Fe", "Fe", "Fe", "Fe", "Fe", "Fe", "Fe", "Fe", "Fe", "Fe", "Fe", "Fe", "Fe", "Fe", "Fe", "Fe", "Fe"], "positions_angstrom": [[-3.96, 3.54, 5.5], [-8.126, -3.162, 5.5], [-8.328, 2.864, 5.762], [-12.493, -3.838, 5.762], [-3.152, -1.296, 5.832], [-10.419, -1.296, 5.832], [-6.62, -0.48, 6.024], [-13.886, -0.48, 6.024], [-4.305, 5.24, 6.432], [-8.47, -1.462, 6.432], [-4.905, -1.871, 6.506], [-12.171, -1.871, 6.506], [-2.942, 2.302, 6.684], [-10.209, 2.302, 6.684], [-6.9, 1.568, 6.77], [-11.066, -5.134, 6.77], [-1.537, 0.674, 7.08], [-8.804, 0.674, 7.08], [-4.849, 1.566, 7.152], [-9.015, -5.136, 7.152], [-2.656, 4.088, 7.614], [-6.821, -2.614, 7.614], [-6.973, 3.426, 7.744], [-11.138, -3.276, 7.744], [-4.659, -0.916, 8.302], [-11.925, -0.916, 8.302], [-4.828, 5.121, 8.471], [-8.993, -1.581, 8.471], [-6.836, 0.906, 8.705], [-11.001, -5.796, 8.705], [-2.926, 1.838, 8.887], [-10.193, 1.838, 8.887], [-4.829, 0.87, 9.251], [-12.096, 0.87, 9.251], [-1.436, 0.379, 9.336], [-8.703, 0.379, 9.336], [-6.686, 4.411, 9.484], [-10.852, -2.291, 9.484], [-3.258, 3.92, 9.627], [-7.431, -2.792, 9.594], [-5.142, 2.95, 9.955], [-9.339, -3.743, 9.933], [-5.45, -2.752, 10.137], [-12.708, -2.794, 10.158], [-3.282, -0.354, 10.349], [-10.541, -0.317, 10.32], [-3.487, 5.692, 10.565], [-7.728, -1.048, 10.571], [-1.093, 1.379, 11.121], [-8.275, 1.392, 11.054], [-5.406, 0.724, 11.3], [-12.66, 0.76, 11.288], [-3.256, 3.124, 11.694], [-7.39, -3.621, 11.57], [-6.585, 4.049, 11.741], [-10.712, -2.505, 11.752], [-8.525, 3.131, 12.119], [-12.651, -3.506, 12.172], [-5.118, 2.599, 12.187], [-9.295, -4.019, 12.126], [-0.043, -0.007, 12.359], [-7.316, -0.056, 12.3], [-3.887, -0.611, 12.349], [-11.156, -0.455, 12.339], [-5.773, -1.515, 12.615], [-12.971, -1.425, 12.626], [-1.906, -0.609, 12.968], [-9.193, -0.33, 13.035], [-7.042, 1.861, 13.217], [-11.092, -4.72, 13.082], [-4.244, 1.055, 13.527], [-11.404, 1.372, 13.446], [-20.199, -4.744, 14.903], [-22.49, -3.663, 14.84], [-18.355, -3.19, 14.922], [-20.658, -2.039, 14.684], [-22.936, -0.913, 14.855], [-16.554, -1.662, 14.724], [-18.862, -0.479, 15.12], [-21.113, 0.735, 14.976], [-14.76, -0.153, 15.159], [-17.001, 1.107, 14.856], [-16.123, -4.381, 15.027], [-22.104, -6.432, 14.986], [-12.987, 1.418, 14.887], [-15.176, 2.632, 14.937], [-14.314, -2.877, 14.924], [-13.326, 4.22, 14.897], [-12.521, -1.344, 14.795], [-20.036, -6.201, 16.928], [-22.285, -5.011, 16.936], [-18.191, -4.614, 16.954], [-20.453, -3.43, 16.906], [-22.697, -2.269, 16.898], [-16.361, -3.008, 16.933], [-18.61, -1.876, 16.973], [-20.886, -0.699, 16.915], [-14.498, -1.501, 16.987], [-16.791, -0.286, 16.927], [-19.045, 0.913, 17.012], [-10.418, -1.106, 16.937], [-12.673, 0.089, 16.933], [-14.937, 1.294, 16.983], [-17.187, 2.469, 16.944], [-13.097, 2.855, 16.925], [-15.357, 4.045, 16.916], [-20.223, -4.818, 18.967], [-22.48, -3.636, 18.967], [-18.388, -3.242, 18.967], [-20.645, -2.059, 18.967], [-22.902, -0.876, 18.967], [-16.553, -1.665, 18.967], [-18.81, -0.482, 18.967], [-21.067, 0.701, 18.967], [-14.718, -0.088, 18.967], [-16.975, 1.095, 18.967], [-16.131, -4.424, 18.967], [-22.058, -6.395, 18.967], [-12.883, 1.489, 18.967], [-15.14, 2.672, 18.967], [-14.296, -2.847, 18.967], [-13.305, 4.249, 18.967], [-12.461, -1.27, 18.967], [-20.012, -6.198, 20.986], [-22.269, -5.016, 20.986], [-18.177, -4.621, 20.986], [-20.434, -3.439, 20.986], [-22.691, -2.256, 20.986], [-16.342, -3.044, 20.986], [-18.599, -1.862, 20.986], [-20.856, -0.679, 20.986], [-14.507, -1.468, 20.986], [-16.764, -0.285, 20.986], [-19.021, 0.898, 20.986], [-10.415, -1.073, 20.986], [-12.672, 0.109, 20.986], [-14.929, 1.292, 20.986], [-17.186, 2.475, 20.986], [-13.094, 2.869, 20.986], [-15.351, 4.052, 20.986]]}, "run_times": ["search of a film's placings with PET-MAD (140 atoms): 198 s on 16 vCPUs (AMD EPYC).", "r²SCAN+rVV10 relaxation of a slab (140 atoms): 3,264 s on 60 vCPUs (Intel Xeon).", "r²SCAN+rVV10 relaxation of a slab, 4 runs (68 to 72 atoms): 136 to 813 s each on 16 vCPUs (AMD EPYC, Intel Xeon).", "r²SCAN+rVV10 levels of a slab (140 atoms): 323 s on 60 vCPUs (Intel Xeon)."]}